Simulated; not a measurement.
{"material": "amorphous La₁O₁.₀₉N₀.₂₇ on monolayer MoTe₂", "family": "amorphous insulators on monolayer channels", "design": {"channel": "MoTe2", "host": "La", "guest": "La", "share": 0.5, "nitrogen": 0.2}, "what": "one periodic stack of amorphous La₁O₁.₀₉N₀.₂₇ and monolayer MoTe₂, with two interfaces", "formula": "La53Mo12H8N15O61Te24", "method": "A stack is periodic, with one perfect trigonal prismatic sheet of 12 formula units between the two faces of a film of the insulator. The film was melted and quenched alone by the learned potential PET-MAD, with every mass set to 25 u, and four hydrogens on each face, which extra anions balance (two H₂O in an oxide). Restraints kept it within 21 Å, the anions apart, and each hydrogen on an anion near its face. That potential, with D3's dispersion, laid the sheet on the film and set the stack's height. Then r²SCAN+rVV10 relaxed its atoms for up to about eight steps at Γ, and r²SCAN at one other k-point lined up the sheet and the film's middle by the potentials at their atoms. The insulator's edges are medians over 6 cells of the glass alone, which PET-MAD quenched and r²SCAN relaxed. They are from PBE0 with 1/ε∞ of exact exchange, in one snapshot of PET-MAD's zero-point and 300 K vibrations. The sheet is cut from the 2H crystal, as r²SCAN+rVV10 relaxes that. Its edges are the free sheet's in HSE06, each moved as spin–orbit coupling moves r²SCAN's. The code is our DFT code, but for the crystal, the spin–orbit shifts and the glass's ε∞, which are VASP's.", "check_against_measurements": {"summary": "This method failed its check, against 20 barriers for holes by photoemission on MoS₂ and WS₂ of one or more layers. A change of insulator was 1.31 eV off (root mean square), where 0.5 was allowed and predicting no change gives 1.28. The values were 1.0 eV off, and the worst, one each of TiO₂ and ZnO, 2.5 eV. Three changes of channel on silica were 0.95 eV off, against 0.57. Six conduction edges by internal photoemission were from 0.4 eV too low to 1.4 eV too high. These figures are from before hydrogen was tethered to the anions in the melt. The channel's gap, which the barrier for electrons subtracts, is unchecked, as are the density, the permittivity and the bonds.", "properties": {}}, "caveats": ["The barriers rest on the dipoles of the film's faces, which the potential and the assumed amount of hydrogen set, and the standard errors leave that out. The potential feels no long-range field, and nothing keeps a film unpolarised. So a stack's barriers are for the film's middle, between faces whose own can differ by 2 eV. An insulator that is grown on a sheet may meet it quite differently, and its screening of the sheet's gap isn't included.", "A stack has a gap if r²SCAN gives it over 0.3 eV at its one k-point. The others are averaged in, and the mean is unsound if they are the majority.", "By our own rule, a cell is partly crystallised if its cations' strongest Bragg peak is over half a perfect crystal's. Glassy ones have 0.15 to 0.4 of it, and some lie between.", "The hybrid's gaps of these glasses can miss those of real films by about 2 eV either way. Silica's is 9.9 eV against a measured 8.9 (Afanas'ev and Stesmans, 2000).", "The quick quench leaves defects in some films, such as molecules of water, or silicon with under four anions."], "this_stack": {"electron_barrier_ev": null, "hole_barrier_ev": null, "r2scan_gap_at_one_k_point_ev": 0.045}, "mean_of_all_stacks": {"electron_barrier_ev": null, "hole_barrier_ev": null, "percent_with_a_gap": 0.0}, "partly_crystallised": false, "strongest_bragg_peak_of_the_cations": 0.287, "closest_pair_across_without_hydrogen": {"atoms": "Te–O", "angstrom": 3.22}, "hydrogens_on_no_anion": 0, "oxygens_with_two_or_more_hydrogens": 0, "quench_ps": 15.6, "structure_from_learned_potential": {"lattice_angstrom": [[12.271, 0.0, 0.0], [-6.135, 10.627, 0.0], [0.0, 0.0, 26.297]], "sites_fractional": [["Mo", 0.179, 0.6609, 0.0664], ["Te", 0.8421, 0.3217, 0.9963], ["Te", 0.8404, 0.3239, 0.1354], ["Mo", 0.3425, 0.9907, 0.0657], ["Te", 0.0088, 0.6544, 0.9985], ["Te", 0.0072, 0.6555, 0.1314], ["Mo", 0.1794, 0.1564, 0.0671], ["Te", 0.8408, 0.8241, 0.9966], ["Te", 0.8405, 0.8201, 0.1341], ["Mo", 0.342, 0.4885, 0.0664], ["Te", 0.0082, 0.1572, 0.0034], ["Te", 0.0095, 0.1582, 0.1342], ["Mo", 0.5084, 0.824, 0.0657], ["Te", 0.1771, 0.4938, 0.9991], ["Te", 0.176, 0.4925, 0.1339], ["Mo", 0.5082, 0.3238, 0.0649], ["Te", 0.1746, 0.99, 0.9976], ["Te", 0.1761, 0.9883, 0.1342], ["Mo", 0.6756, 0.6572, 0.0649], ["Te", 0.3404, 0.3224, 0.997], ["Te", 0.3446, 0.3227, 0.1349], ["Mo", 0.8388, 0.9859, 0.0673], ["Te", 0.5072, 0.6555, 0.9972], ["Te", 0.5092, 0.6572, 0.1333], ["Mo", 0.6775, 0.1579, 0.0657], ["Te", 0.3429, 0.8248, 0.9972], ["Te", 0.3435, 0.8256, 0.1349], ["Mo", 0.8389, 0.4856, 0.0652], ["Te", 0.5098, 0.1569, 0.9968], ["Te", 0.5095, 0.1586, 0.1333], ["Mo", 0.0076, 0.8247, 0.0653], ["Te", 0.6749, 0.49, 0.9964], ["Te", 0.6749, 0.4903, 0.1334], ["Mo", 0.0069, 0.3284, 0.0673], ["Te", 0.6768, 0.9897, 0.9972], ["Te", 0.6739, 0.99, 0.1342], ["O", 0.8554, 0.2061, 0.7065], ["La", 0.9898, 0.1936, 0.3892], ["O", 0.7837, 0.4564, 0.7012], ["O", 0.3069, 0.1103, 0.2938], ["La", 0.6401, 0.0549, 0.6981], ["O", 0.6744, 0.4671, 0.4715], ["La", 0.5613, 0.5436, 0.8265], ["La", 0.2419, 0.5999, 0.6511], ["O", 0.7523, 0.7256, 0.2653], ["O", 0.3328, 0.4373, 0.8251], ["La", 0.7395, 0.9067, 0.4516], ["La", 0.0493, 0.7795, 0.58], ["La", 0.8154, 0.3762, 0.4756], ["La", 0.2456, 0.0423, 0.7407], ["O", 0.7035, 0.1833, 0.3146], ["O", 0.5449, 0.2681, 0.368], ["La", 0.5673, 0.7174, 0.6993], ["La", 0.958, 0.2287, 0.6243], ["La", 0.9586, 0.4273, 0.7312], ["O", 0.9073, 0.5499, 0.5348], ["La", 0.6131, 0.4917, 0.3882], ["La", 0.213, 0.8792, 0.8748], ["O", 0.2967, 0.0988, 0.4644], ["O", 0.8399, 0.2912, 0.5566], ["O", 0.2584, 0.7109, 0.8433], ["La", 0.9307, 0.731, 0.4294], ["O", 0.683, 0.899, 0.535], ["O", 0.5693, 0.1167, 0.6277], ["O", 0.2123, 0.9732, 0.5517], ["O", 0.507, 0.5723, 0.3375], ["O", 0.3786, 0.9977, 0.3847], ["O", 0.7641, 0.0473, 0.6231], ["La", 0.858, 0.8746, 0.3306], ["La", 0.4361, 0.4413, 0.6092], ["La", 0.3574, 0.9405, 0.6173], ["O", 0.0912, 0.3104, 0.8948], ["O", 0.1402, 0.7555, 0.2547], ["La", 0.4695, 0.7499, 0.3704], ["O", 0.5175, 0.842, 0.7522], ["N", 0.0256, 0.9357, 0.2507], ["N", 0.9171, 0.8122, 0.5143], ["La", 0.1466, 0.1728, 0.2669], ["O", 0.3072, 0.5641, 0.4211], ["La", 0.2149, 0.8678, 0.328], ["O", 0.6401, 0.4372, 0.2864], ["La", 0.9004, 0.5711, 0.8335], ["O", 0.6469, 0.0984, 0.8612], ["La", 0.5224, 0.2094, 0.2833], ["O", 0.3165, 0.287, 0.5481], ["O", 0.447, 0.9313, 0.5415], ["O", 0.7368, 0.7193, 0.4056], ["O", 0.3799, 0.2427, 0.7837], ["N", 0.1837, 0.2356, 0.3472], ["O", 0.9649, 0.05, 0.8858], ["N", 0.5311, 0.8833, 0.4365], ["O", 0.1954, 0.5309, 0.7436], ["La", 0.1865, 0.1849, 0.8482], ["La", 0.8481, 0.3987, 0.3263], ["La", 0.0784, 0.5097, 0.5487], ["La", 0.3242, 0.9244, 0.4714], ["O", 0.5985, 0.6686, 0.5932], ["La", 0.5529, 0.3356, 0.7189], ["O", 0.5344, 0.5225, 0.7397], ["N", 0.4322, 0.7973, 0.6427], ["O", 0.2018, 0.7163, 0.5747], ["O", 0.9368, 0.5072, 0.2565], ["O", 0.8507, 0.6533, 0.6203], ["O", 0.5673, 0.1655, 0.7493], ["La", 0.199, 0.1207, 0.6202], ["O", 0.039, 0.4273, 0.4684], ["La", 0.2824, 0.4477, 0.3424], ["La", 0.1215, 0.5783, 0.4054], ["La", 0.8105, 0.8883, 0.6039], ["N", 0.2911, 0.4373, 0.2546], ["N", 0.7976, 0.8464, 0.6928], ["N", 0.0554, 0.4308, 0.3374], ["La", 0.0844, 0.0397, 0.4977], ["La", 0.9449, 0.0661, 0.7382], ["La", 0.561, 0.5562, 0.2564], ["O", 0.7927, 0.0086, 0.805], ["N", 0.0131, 0.4495, 0.637], ["La", 0.8897, 0.7027, 0.7112], ["N", 0.6386, 0.7445, 0.8536], ["O", 0.981, 0.7688, 0.3377], ["La", 0.7231, 0.0375, 0.2706], ["La", 0.4843, 0.2807, 0.5033], ["La", 0.6619, 0.0844, 0.5523], ["O", 0.9465, 0.3988, 0.8244], ["La", 0.8712, 0.1902, 0.8527], ["O", 0.7921, 0.6531, 0.7936], ["O", 0.6685, 0.9068, 0.3346], ["O", 0.1102, 0.2232, 0.4613], ["O", 0.6532, 0.4019, 0.8549], ["N", 0.3705, 0.2715, 0.6709], ["O", 0.0064, 0.074, 0.5775], ["O", 0.3234, 0.9491, 0.7974], ["La", 0.3232, 0.1751, 0.3846], ["O", 0.4194, 0.3757, 0.4335], ["O", 0.2914, 0.5275, 0.5621], ["O", 0.1439, 0.7821, 0.4264], ["O", 0.883, 0.514, 0.4023], ["O", 0.5039, 0.0029, 0.2595], ["N", 0.0301, 0.6496, 0.7594], ["La", 0.1484, 0.5695, 0.263], ["La", 0.7975, 0.427, 0.6153], ["N", 0.9901, 0.7684, 0.8792], ["O", 0.7956, 0.1206, 0.4335], ["La", 0.2686, 0.4063, 0.4833], ["O", 0.3662, 0.5228, 0.6713], ["La", 0.1785, 0.4842, 0.8363], ["La", 0.7331, 0.6152, 0.5397], ["O", 0.3095, 0.09, 0.8811], ["O", 0.1023, 0.2028, 0.6781], ["La", 0.2816, 0.3659, 0.7343], ["O", 0.2704, 0.7046, 0.3339], ["O", 0.0758, 0.2566, 0.7935], ["N", 0.074, 0.0098, 0.7886], ["O", 0.951, 0.9789, 0.4121], ["La", 0.4671, 0.75, 0.557], ["O", 0.9249, 0.0878, 0.2993], ["O", 0.6056, 0.1869, 0.4817], ["N", 0.1653, 0.9194, 0.6621], ["La", 0.8595, 0.8521, 0.8375], ["La", 0.503, 0.1604, 0.8345], ["La", 0.9251, 0.6889, 0.2521], ["La", 0.6017, 0.088, 0.4011], ["O", 0.6066, 0.4087, 0.5774], ["La", 0.2557, 0.7511, 0.76], ["La", 0.5763, 0.8837, 0.8349], ["H", 0.4441, 0.949, 0.2343], ["H", 0.9768, 0.9374, 0.2194], ["H", 0.2914, 0.44, 0.2157], ["H", 0.1013, 0.933, 0.236], ["H", 0.6552, 0.3987, 0.8916], ["H", 0.0991, 0.3215, 0.931], ["H", 0.9703, 0.0549, 0.9223], ["H", 0.968, 0.7609, 0.917]]}, "structure_after_r2scan": {"lattice_angstrom": [[12.271, 0.0, 0.0], [-6.135, 10.627, 0.0], [0.0, 0.0, 26.297]], "sites_fractional": [["Mo", 0.21, 0.6644, 0.0658], ["Te", 0.8576, 0.3237, 0.9925], ["Te", 0.856, 0.3239, 0.1389], ["Mo", 0.3502, 0.9783, 0.0653], ["Te", 0.0279, 0.6541, 0.0023], ["Te", 0.0256, 0.6538, 0.1276], ["Mo", 0.2169, 0.1555, 0.0662], ["Te", 0.8621, 0.827, 0.9965], ["Te", 0.8617, 0.8225, 0.1343], ["Mo", 0.3674, 0.4912, 0.0665], ["Te", 0.0351, 0.1629, 0.0077], ["Te", 0.0341, 0.1635, 0.1292], ["Mo", 0.5292, 0.8358, 0.0655], ["Te", 0.2006, 0.4937, 0.9988], ["Te", 0.1975, 0.4922, 0.1331], ["Mo", 0.5306, 0.3387, 0.065], ["Te", 0.195, 0.9883, 0.9943], ["Te", 0.1976, 0.9881, 0.1371], ["Mo", 0.7009, 0.6577, 0.065], ["Te", 0.3649, 0.3294, 0.9947], ["Te", 0.3677, 0.328, 0.1366], ["Mo", 0.8509, 0.9819, 0.067], ["Te", 0.5313, 0.6628, 0.9989], ["Te", 0.5336, 0.6649, 0.1317], ["Mo", 0.7078, 0.1607, 0.0655], ["Te", 0.3632, 0.8262, 0.994], ["Te", 0.3636, 0.8264, 0.1368], ["Mo", 0.8423, 0.4736, 0.0652], ["Te", 0.5281, 0.1588, 0.001], ["Te", 0.5278, 0.1596, 0.1289], ["Mo", 0.0313, 0.8362, 0.0656], ["Te", 0.6937, 0.4934, 0.9939], ["Te", 0.6935, 0.493, 0.1363], ["Mo", 0.0161, 0.3386, 0.0663], ["Te", 0.6981, 0.9936, 0.9953], ["Te", 0.6955, 0.9941, 0.1359], ["O", 0.8593, 0.2173, 0.7067], ["La", 0.9838, 0.1913, 0.3893], ["O", 0.7808, 0.46, 0.7003], ["O", 0.2968, 0.1008, 0.2977], ["La", 0.6443, 0.0668, 0.7019], ["O", 0.6709, 0.4597, 0.4705], ["La", 0.5451, 0.5368, 0.8267], ["La", 0.2435, 0.6082, 0.6481], ["O", 0.7498, 0.7212, 0.2638], ["O", 0.3183, 0.4374, 0.8258], ["La", 0.7379, 0.9025, 0.4512], ["La", 0.0486, 0.7732, 0.5802], ["La", 0.8135, 0.3702, 0.4739], ["La", 0.2322, 0.05, 0.7386], ["O", 0.6974, 0.1808, 0.3179], ["O", 0.5297, 0.2553, 0.3719], ["La", 0.5596, 0.7231, 0.7032], ["La", 0.9586, 0.2319, 0.6252], ["La", 0.9579, 0.4339, 0.7309], ["O", 0.9082, 0.5509, 0.5313], ["La", 0.6067, 0.4826, 0.3882], ["La", 0.1845, 0.8815, 0.8644], ["O", 0.292, 0.0881, 0.4683], ["O", 0.8445, 0.2958, 0.5578], ["O", 0.2552, 0.7246, 0.8399], ["La", 0.9256, 0.7222, 0.4297], ["O", 0.6869, 0.9066, 0.5353], ["O", 0.5797, 0.131, 0.6304], ["O", 0.2084, 0.9769, 0.5601], ["O", 0.5049, 0.5704, 0.3375], ["O", 0.3745, 0.9855, 0.3869], ["O", 0.7696, 0.049, 0.6269], ["La", 0.8554, 0.8695, 0.3306], ["La", 0.4364, 0.4516, 0.6074], ["La", 0.3666, 0.9506, 0.6196], ["O", 0.0781, 0.3172, 0.8945], ["O", 0.1423, 0.755, 0.2542], ["La", 0.4632, 0.7477, 0.374], ["O", 0.5054, 0.8519, 0.749], ["N", 0.026, 0.9352, 0.2516], ["N", 0.9214, 0.8149, 0.5157], ["La", 0.1442, 0.1721, 0.2676], ["O", 0.3033, 0.5617, 0.4223], ["La", 0.2124, 0.8637, 0.3297], ["O", 0.6287, 0.4256, 0.2888], ["La", 0.8793, 0.5649, 0.8353], ["O", 0.6339, 0.0994, 0.8622], ["La", 0.5111, 0.1973, 0.2881], ["O", 0.3123, 0.2868, 0.5494], ["O", 0.451, 0.9469, 0.543], ["O", 0.7314, 0.7114, 0.4093], ["O", 0.3723, 0.2483, 0.7832], ["N", 0.1801, 0.236, 0.346], ["O", 0.9428, 0.0519, 0.886], ["N", 0.5172, 0.8671, 0.4442], ["O", 0.1897, 0.5397, 0.7435], ["La", 0.1724, 0.1911, 0.8489], ["La", 0.845, 0.3991, 0.323], ["La", 0.0787, 0.509, 0.5452], ["La", 0.3121, 0.9097, 0.4754], ["O", 0.5929, 0.6665, 0.5821], ["La", 0.5482, 0.3374, 0.7169], ["O", 0.5248, 0.5233, 0.7397], ["N", 0.4327, 0.8006, 0.6371], ["O", 0.207, 0.7233, 0.556], ["O", 0.9361, 0.5062, 0.2522], ["O", 0.8469, 0.6552, 0.6186], ["O", 0.5665, 0.1736, 0.7511], ["La", 0.2016, 0.1296, 0.6186], ["O", 0.036, 0.4156, 0.4663], ["La", 0.2814, 0.4476, 0.3426], ["La", 0.1154, 0.5718, 0.4039], ["La", 0.8049, 0.8856, 0.6023], ["N", 0.2944, 0.4363, 0.2545], ["N", 0.7896, 0.8413, 0.6945], ["N", 0.0491, 0.4274, 0.3352], ["La", 0.0798, 0.0362, 0.4992], ["La", 0.9371, 0.0673, 0.7384], ["La", 0.5576, 0.5503, 0.2572], ["O", 0.7754, 0.0141, 0.7999], ["N", 0.0205, 0.4619, 0.6369], ["La", 0.8749, 0.6979, 0.7121], ["N", 0.6215, 0.7456, 0.8479], ["O", 0.9728, 0.76, 0.3363], ["La", 0.7166, 0.0324, 0.276], ["La", 0.4821, 0.2763, 0.5044], ["La", 0.6666, 0.0881, 0.5539], ["O", 0.9425, 0.4066, 0.8244], ["La", 0.8593, 0.1931, 0.85], ["O", 0.7752, 0.6476, 0.7943], ["O", 0.6687, 0.9071, 0.3427], ["O", 0.1145, 0.2167, 0.4568], ["O", 0.6372, 0.3987, 0.8569], ["N", 0.3689, 0.2766, 0.6682], ["O", 0.0048, 0.078, 0.5784], ["O", 0.3144, 0.9616, 0.7931], ["La", 0.3073, 0.1666, 0.3885], ["O", 0.4126, 0.3698, 0.4341], ["O", 0.2902, 0.5278, 0.5615], ["O", 0.1371, 0.7756, 0.4231], ["O", 0.8788, 0.5078, 0.4004], ["O", 0.4925, 0.9876, 0.2662], ["N", 0.019, 0.6565, 0.7635], ["La", 0.1473, 0.5679, 0.2616], ["La", 0.7933, 0.4275, 0.6142], ["N", 0.9615, 0.7587, 0.8816], ["O", 0.7897, 0.1171, 0.4351], ["La", 0.2639, 0.402, 0.4829], ["O", 0.3632, 0.5292, 0.6709], ["La", 0.1726, 0.4986, 0.8368], ["La", 0.7324, 0.6149, 0.5359], ["O", 0.2937, 0.0918, 0.8812], ["O", 0.1006, 0.1977, 0.6804], ["La", 0.2769, 0.372, 0.7336], ["O", 0.266, 0.6955, 0.3333], ["O", 0.0622, 0.2521, 0.7921], ["N", 0.063, 0.0018, 0.7918], ["O", 0.9465, 0.9745, 0.4112], ["La", 0.4632, 0.7546, 0.5475], ["O", 0.9185, 0.0823, 0.2987], ["O", 0.6075, 0.1877, 0.4829], ["N", 0.1782, 0.8916, 0.6709], ["La", 0.8426, 0.8495, 0.837], ["La", 0.4887, 0.163, 0.8348], ["La", 0.9286, 0.6909, 0.2497], ["La", 0.5928, 0.0815, 0.404], ["O", 0.6046, 0.4106, 0.5767], ["La", 0.2446, 0.7627, 0.7536], ["La", 0.557, 0.8884, 0.8332], ["H", 0.4297, 0.9293, 0.2428], ["H", 0.9808, 0.9435, 0.2204], ["H", 0.2989, 0.4412, 0.2156], ["H", 0.1059, 0.9394, 0.2377], ["H", 0.6443, 0.3958, 0.8935], ["H", 0.0777, 0.3129, 0.9309], ["H", 0.952, 0.0581, 0.9225], ["H", 0.9631, 0.7537, 0.9205]]}, "definitions": "The barrier for holes is the channel's valence edge less the insulator's, and that for electrons is the insulator's conduction edge less the channel's. By our own rule, the glass's valence edge passes over one filled level for every 20 anions, which in oxides usually puts it 0.2 to 0.7 eV under the highest, and with nitrogen can put it further. Its conduction edge passes over up to as many empty levels that are spread over fewer than ten atoms.", "notes_on_the_results": {"why_null": "Most of this design's stacks have no gap, so charge can cross their interfaces and pin the line-up. The mean barriers are left null, as are those of each stack with no gap."}, "run_times": ["r²SCAN and HSE06 on the channel in our DFT code, 2 runs (3 to 12 atoms): 17 to 235 s each on 16 vCPUs (AMD EPYC, Intel Xeon).", "melt, quench and vibrations of the glass with PET-MAD, 6 runs (92 atoms): 1,346 to 2,414 s each on 4 vCPUs (AMD EPYC).", "r²SCAN relaxation of the glass in our DFT code, 6 runs (92 atoms): 142 to 926 s each on 16 vCPUs (AMD EPYC, Intel Xeon).", "levels of the glass in our DFT code, once with HSE06 and twice with dielectric-dependent PBE0, 6 runs (92 atoms): 283 to 610 s each on 16 vCPUs (AMD EPYC, Intel Xeon).", "melt and quench of the film with PET-MAD, 16 runs (137 atoms): 1,112 to 4,088 s each on 4 vCPUs (AMD EPYC, Intel Xeon).", "relaxation of the sheet on the film with PET-MAD and D3, 16 runs (173 atoms): 159 to 730 s each on 4 vCPUs (AMD EPYC).", "r²SCAN+rVV10 relaxation of the stack in our DFT code, 16 runs (173 atoms): 170 to 827 s each on 16 vCPUs (AMD EPYC, Intel Xeon)."]}